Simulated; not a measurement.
{"formula": "AgZnSn", "space_group": "I4/mmm", "property": "optical response and colour of a metal", "method": {"name": "r²SCAN", "program": "dft", "known_error": "In our tests on 21 metals, its reflectance near 633 nm missed the measured one by 4 percentage points in the median, but by 19 to 28 in copper, TiN and AuAl₂, and in an earlier test by 38 in VN."}, "notes": ["The spectrum is that of independent particles, without local fields or spin–orbit coupling. The free electrons' damping isn't calculated, but taken as 0.1 eV. The transitions between bands are smeared by 0.1 eV, and their lifetimes, which would smooth peaks and dips, are left out.", "A reflectance is a flat surface's at normal incidence, and the colour is that of its mirror reflection in daylight. They and ε are means over polarisations. The film is free-standing and has that mean ε, and the sunlight is AM1.5G. The sphere is far smaller than the wavelength, and a value for a range is a mean over photon energy.", "r²SCAN puts the filled d bands of Ag too high, so any transitions from them begin too low, in a true metal by some tenths of an eV.", "The lowest plasmon is taken as the first energy at which ε₁ rises through zero with an ε₂ under 2, or under 5 if that zero is sharp. The strongest peak of energy loss can lie far higher. Over 8 eV ε₁ often grazes zero, so the plasmon can be many eV wide, and another zero could have counted. Its energy hasn't been tested against measurement.", "The remaining notes are on the crystal's structure and ground state.", "r²SCAN puts grey tin, the reference for Sn, about 0.1 eV per atom too far below white tin, the metal (against the real difference in Mehl et al., arXiv:2010.07168). So a metal's formation energy can be about 0.1 eV too high for each Sn atom, as our fit to measured intermetallics also finds, with a wide scatter. That changes its energy above the hull only where elemental Sn is a competing phase."], "values": {"unscreened_plasma_energy_of_free_electrons_eV": 7.39, "least_unscreened_plasma_energy_over_polarisations_eV": 6.63, "polarisation_of_plasmon_and_onset": "across c", "lowest_plasmon_eV": 12.43, "interband_onset_eV": null, "reflectance_percent": {"450 nm": 77, "550 nm": 75, "633 nm": 77, "650 nm": 78}, "permittivity_at_633_nm": {"ε1": -23, "ε2": 22}, "interband_ε2": {"0.5 eV": 55, "0.75 eV": 50, "1 eV": 54, "1.25 eV": 59, "1.5 eV": 31, "2 eV": 21, "3 eV": 9.0, "5 eV": 3.3}, "plasmonic_quality_−ε1/ε2_at_633_nm": 1.0, "colour_CIELAB": {"L*": 90, "a*": 1, "b*": -1, "C*": 1}, "sunlight_absorbed_by_an_opaque_piece_percent": 21, "daylight_through_a_10_nm_film_percent": 17, "width_of_hyperbolic_range_eV": 0.0, "absorption_of_a_small_sphere_in_water_um2_per_um3": {"400 to 700 nm": 10, "700 to 1350 nm": 2.2}, "mean_interband_ε2_from_800_to_2500_nm": 50}, "structure": {"cell": {"a": 3.09, "c": 24.876}, "sites": [["Ag", "4e", 0, 0, 0.1557], ["Zn", "4e", 0, 0, 0.2794], ["Sn", "4e", 0, 0, 0.4334]], "relaxed_in": "r²SCAN", "starting_structure": "a calculated one from the Alexandria database"}, "ground_state": {"method": "r²SCAN", "program": "dft", "energy_above_hull_meV_per_atom": 106, "magnetic_order": "none"}, "notes_on_the_results": {"notes": ["The free electrons' plasma energy is 7.39 eV (7.7 across c and 6.6 along c). The plasmon is given for light polarised across c, where the crystal conducts best. With the transitions between bands, the lowest plasmon lies at 12.43 eV, where that polarisation's ε₁ rises through zero and ε₂, with the free electrons' part, is 0.82.", "For light polarised across c, the ε₂ of the transitions between bands is already over 1 at 0.3 eV, the lowest energy that is looked at, so no onset is given. A clear window, in which it stays under 1 just above the plasmon, is looked for only where the plasmon lies under 5 eV.", "The absorption of a small sphere of it in water has no strong, clear peak between 0.5 and 5 eV, but rises to 154 μm² per μm³ by 5 eV. The sphere's plasmon needs ε₁ near −3.5 and a small ε₂."]}, "run_times": {"this_property": ["r²SCAN single point with independent-particle optics (6 atoms, 484 k-points, 242-point k-mesh for the optics, 81 bands, k·p interpolation between the k-points): 69 s on 4 vCPUs (Intel Xeon)."]}}